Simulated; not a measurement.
{"formula": "Zn8Se7S", "space_group": "F-43m", "property": "point defect", "of": {"defect": "Li on Zn's site", "site": ["Zn", "16e", 0.6216, 0.6216, 0.6216]}, "method": {"name": "HSE06 supercell at one k-point, with the atoms relaxed from where r²SCAN left them after a search in PBEsol, and corrected for its size, with r²SCAN's changes of energy in a larger supercell of 128 atoms", "program": "VASP 6.6.1, with our DFT code for the band gap and the permittivities, and pydefect 0.10.1 for the correction", "known_error": "Only two deep acceptors' levels were checked, which were 0.06 and 0.13 eV deeper than measured; those tests had no larger supercell and no relaxation in the hybrid."}, "notes": ["Only the nearest neighbours are listed, so longer bonds may be left out. An element's sites are numbered in the order in which the structure lists them.", "The remaining notes are on the crystal's structure and ground state.", "The gap in r²SCAN is typically 20 to 30% too narrow, by our tests."], "caution": "Some of these results are doubtful; see the notes after them.", "structure": {"cell": {"a": 11.264}, "sites": [["Zn", "16e", 0.1252, 0.1252, 0.1252], ["Zn", "16e", 0.6216, 0.6216, 0.6216], ["Se", "4a", 0, 0, 0], ["Se", "24g", 0.5006, 0.25, 0.25], ["S", "4b", 0.5, 0.5, 0.5]], "relaxed_in": "r²SCAN", "starting_structure": "an ordered model of a disordered alloy, made by putting other elements into a structure from the Materials Project or the Crystallography Open Database and relaxing it with the learned potential PET-OMat"}, "values": {"host_band_gap_eV": 2.47, "stable_charges": [0, -1], "transition_levels": [{"charges": "0/-1", "above_valence_band_eV": 0.12, "below_conduction_band_eV": 2.35, "kind": "shallow acceptor"}]}, "ground_state": {"method": "r²SCAN", "program": "our DFT code", "energy_above_hull_meV_per_atom": 5, "magnetic_order": "none"}, "notes_on_the_results": {"notes": ["Charges from +1 to −1 were calculated, in a supercell of 64 atoms whose images lie 11.3 Å apart. There, at one mean-value k-point, away from Γ, VASP relaxed 18 defect structures with PBEsol, and then, with r²SCAN, the best at each charge that the defect held. A relaxation stops, often at its first step in the second functional, once it is predicted to gain under 4 meV more in the first or 8 meV in the second, and that gain is counted. One that runs out of steps may have up to 50 meV left. The size correction (after Kumagai and Oba) uses a static permittivity of 9.4. Each of two sites of Zn had its own search through the charges. The numbers here are for the site Zn2, on which the defect costs least in r²SCAN, to within 0.05 eV, at a charge of −1.", "VASP then relaxed the perfect cell and three of the defect's structures in HSE06, on the same lattice. The perfect cell's atoms hardly moved. The valence-band top is the perfect cell's highest level, moved by r²SCAN's step from its k-point to the true top, and the gap of 2.5 eV is HSE06's by our DFT code.", "With r²SCAN, VASP also relaxed the states that are stable or nearly so in a larger supercell, of 128 atoms whose images lie 15.9 Å apart, and corrected them likewise. That changed their energies by 0.00 eV at −1. HSE06 wasn't run in that cell, and its energies at those charges are given the same changes.", "As the Fermi level rises through the gap, the defect's charge goes from 0 to −1. (0/−1) is shallow: no deeper state of its hole was found, and a hydrogen-like model with a calculated band mass of 0.76 free-electron masses binds it by roughly 0.12 eV. No positive state was found to be stable in the gap (though +1 misses by only 0.08 eV).", "Counting from the valence-band top, the study from r²SCAN's energies, in the same gap, has (0/−1) shallow, about 0.12 eV from the valence-band top by a hydrogen-like model.", "At a charge of −1, it has 1 S at 2.39 Å and 3 Se at 2.47 Å, where Zn had 1 S at 2.37 Å and 3 Se at 2.46 Å.", "At a charge of +1 it can rearrange, but the best such structure that was found misses being stable by 0.08 eV where it comes nearest: it has 1 S at 2.27 Å and 3 Se at 2.38 to 2.54 Å, where Zn had 1 S at 2.37 Å and 3 Se at 2.46 Å, and lies 0.6 Å off the site, and 2 Se atoms have moved 0.8 to 0.9 Å off their sites.", "In HSE06 some of the charge is in a band at a charge of 0, so that state is left out.", "The defect's own relaxation in HSE06 gained 0.03 eV at +1 and 0.01 eV at −1.", "The levels on the other site are only for information, and are from r²SCAN's energies in the first supercell, counted from HSE06's valence-band top. On Zn1 it costs 0.15 eV more in mid-gap, and has (0/−1) shallow, about 0.12 eV from the valence-band top by a hydrogen-like model.", "These further numbers aren't settled. A state at a charge of 0 isn't counted, since some of the charge is in a band. If it is counted, then by HSE06's own states, at +1, 0 and −1, (0/−1) lies 0.16 eV above the valence-band top. The energy of so spread a hole depends on the cell. At its one k-point, the perfect crystal's highest filled level lies 0.13 eV below the valence-band top, and the hole gains up to 0.09 eV by exchange with itself.", "A shallow level's depth isn't the hybrid's own, since the model takes its mass and permittivity from the study in r²SCAN. HSE06 often makes so wide a gap too narrow, by a few tenths of an eV or, in the widest, by over 2 eV, so levels may lie further from one edge or both than is given, and one just inside the true gap may be missed."]}, "run_times": {"this_property": ["Our DFT code, r²SCAN single point (16 atoms, 3×3×3 k-mesh): 11 s on 4 vCPUs (AMD EPYC).", "Our DFT code, HSE06 single point with band energies (16 atoms, 3×3×3 k-mesh, bands at 1 k-point): 40 s on 16 vCPUs (AMD EPYC).", "Our DFT code, r²SCAN single point with band energies (16 atoms, 4×4×4 k-mesh, bands at 4 k-points): 17 s on 4 vCPUs (AMD EPYC).", "Our DFT code, r²SCAN DFPT Γ-point phonons, permittivity and Born charges with their ground state (16 atoms, 4×4×4 k-mesh, further k-points of its own for the field's response): 63 s on 16 vCPUs (AMD EPYC).", "pydefect, finite-size charge corrections, 19 runs: 2 to 3 s each on 4 vCPUs (AMD EPYC), summing to 41 s.", "Its runs, timed or not, include those on the perfect crystal, and the semilocal search for the defect's structures."]}}